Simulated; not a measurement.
{"formula": "LaGaC", "space_group": "C2/m", "property": "electric field gradients and quadrupole couplings", "method": {"name": "r²SCAN", "program": "dft", "known_error": "In our tests on 74 crystals, 83 quadrupole couplings of various elements lay typically 10% from the measured ones, and within 25% four times in five, though small ones can be far off."}, "notes": ["The gradients are for atoms at rest. Vzz is the tensor's principal value of largest size. A coupling is the size of eQVzz/h, for the isotope's tabulated quadrupole moment Q (Stone, IAEA, INDC(NDS)-0833, 2021)."], "caution": "Some of these results are doubtful; see the notes after them.", "structure": {"cell": {"a": 7.548, "b": 4.166, "c": 8.055, "beta": 104.08}, "sites": [["La", "4i", 0.0811, 0, 0.2998], ["Ga", "4i", 0.3336, 0, 0.9894], ["C", "4i", 0.4141, 0, 0.4602]], "relaxed_in": "r²SCAN", "starting_structure": "a calculated one from the Alexandria database"}, "values": {"sites": {"La": {"Vzz_1e21_V_per_m2": -9.91, "asymmetry": 0.74, "isotope": "139La", "quadrupole_coupling_size_MHz": 49.4, "highest_NQR_line_MHz": 9.96}, "Ga": {"Vzz_1e21_V_per_m2": 2.17, "asymmetry": 0.06, "Vzz_axis": "at 87° to its shortest bond (to Ga)", "isotope": "69Ga", "quadrupole_coupling_size_MHz": 8.99, "highest_NQR_line_MHz": 4.5}, "C": {"Vzz_1e21_V_per_m2": -5.69, "asymmetry": 0.08}}}, "ground_state": {"method": "r²SCAN", "program": "dft", "energy_above_hull_meV_per_atom": 0, "magnetic_order": "none"}, "notes_on_the_results": {"notes": ["By Löwdin's projections, Ga's p orbital along the axis of Vzz holds 0.82 electrons, and the two across it 0.77 each on average. These counts move charge from anions to cations, so they compare only between sites with like neighbours, and to about 0.03 electron. In our tests an imbalance of under 0.2 electron followed the gradient poorly.", "At La and C, a coarser mesh of k-points may change the gradient by up to a quarter, or by 0.04 × 10²¹ V/m² where it is small."]}, "run_times": {"this_property": ["r²SCAN single point with electric field gradients, 2 runs (6 atoms): 12 s (1,575 k-points) and 20 s (3,388 k-points) on 16 vCPUs (AMD EPYC).", "r²SCAN single point (6 atoms, 720 k-points): 26 s on 4 vCPUs (AMD EPYC).", "Together these used 10 vCPU-minutes."]}}